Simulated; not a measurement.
{"formula": "VSe3", "space_group": "P2_1/m", "property": "magnetic ordering temperature, exchange couplings and magnons", "method": {"name": "r²SCAN linear response, with a classical Monte Carlo", "program": "The DFT code and UppASD 6.0.2"}, "notes": ["These values belong to the calculated collinear order, which may well not be the real one, and another order would have others.", "The spins are turned slightly, with all the electrons free to relax, and the energy is mapped on E = −Σ J e·e over pairs of unit vectors, so a positive J favours parallel spins.", "The model leaves out anisotropy, which can hold a collinear order against a small gain.", "The Curie–Weiss temperature is much rougher than an ordering temperature, and can have the wrong sign where couplings compete.", "A coupling's neighbours are the number of such pairs that an atom of its first site has, on average.", "With the same couplings, quantum spins S would have mean-field and Curie–Weiss temperatures (S + 1)/S times as large as these classical ones.", "An element's sites are numbered as they come in the structure.", "The remaining notes are on the crystal's structure and ground state.", "A non-collinear magnetic order, of which none was calculated, may be lower.", "r²SCAN+rVV10 can choose the wrong magnetic order, or give one to a crystal that really has none."], "caution": "Some of these results are doubtful; see the notes after them.", "values": {"neel_temperature_K": null, "mean_field_temperature_K": null, "curie_weiss_temperature_K": -183, "model_keeps_the_order": false, "magnon_bandwidth_meV": null, "mean_spins_with_what_they_induce_μB": {"V": 1.04}, "chief_couplings": [{"pair": "V–V", "distance_Å": 3.53, "neighbours": 1, "spins": "opposed", "J_meV": -13.0}, {"pair": "V–V", "distance_Å": 3.53, "neighbours": 1, "spins": "parallel", "J_meV": 2.8}, {"pair": "V–V", "distance_Å": 4.22, "neighbours": 0.5, "spins": "parallel", "J_meV": 1.2}, {"pair": "V–V", "distance_Å": 4.22, "neighbours": 0.5, "spins": "opposed", "J_meV": -0.3}, {"pair": "V–V", "distance_Å": 4.22, "neighbours": 1, "spins": "parallel", "J_meV": 0.0}, {"pair": "V–V", "distance_Å": 5.21, "neighbours": 2, "spins": "opposed", "J_meV": -9.3}, {"pair": "V–V", "distance_Å": 7.06, "neighbours": 2, "spins": "opposed", "J_meV": -3.9}, {"pair": "V–V", "distance_Å": 8.48, "neighbours": 2, "spins": "75% opposed", "J_meV": -2.1}, {"pair": "V–V", "distance_Å": 8.52, "neighbours": 2, "spins": "25% opposed", "J_meV": -2.6}, {"pair": "V–V", "distance_Å": 9.14, "neighbours": 2, "spins": "75% opposed", "J_meV": -0.7}]}, "structure": {"cell": {"a": 5.214, "b": 3.531, "c": 9.288, "beta": 97.74}, "sites": [["V", "2e", 0.2852, 0.25, 0.1535], ["Se", "2e", -0.1162, 0.25, 0.6722], ["Se", "2e", 0.4506, 0.25, 0.6851], ["Se", "2e", 0.7626, 0.25, 0.0445]], "relaxed_in": "r²SCAN+rVV10", "starting_structure": "a calculated one from the Alexandria database"}, "ground_state": {"method": "r²SCAN+rVV10", "program": "dft", "energy_above_hull_meV_per_atom": 50, "magnetic_order": "antiferromagnetic"}, "notes_on_the_results": {"notes": ["In this calculation it is an insulator, with a gap of 0.30 eV. That is judged on a k-mesh, between whose points so narrow a gap may close. The moment on Se1 (0.10 μB) counts as induced, and not as a spin. Induced moments are by Hirshfeld's partitioning.", "All of one atom's couplings add up to: V +42.8 meV. In such a sum each counts as positive where it favours this order. The model fades them out between 7 and 14 Å, and each sum is of the faded ones, though the chief couplings are given whole. Pairs that the crystal's symmetry relates have different couplings in this order, which no Heisenberg model on a rigid lattice would give. One cause may be that the order strains the cell, so that the pairs' lengths differ from those listed by up to 0.05 Å. The couplings are therefore averaged, and then add up to: V +26.5 meV. In the model, parallel spins lie 37 meV per spin above this order, with the structure held.", "Cooled in UppASD, the model ends in a spiral or canted state, 1.3 meV per spin below this order. That gain is 9.2% of the cooled state's energy. In that state the V–V pairs at 3.53 Å that are parallel in this order have a mean cosine of −0.22, and the V–V pairs at 8.52 Å that are parallel in this order have a mean cosine of −0.17. That is for the averaged couplings. With those that were calculated, a small turn lowers this order's energy.", "In a classical Monte Carlo (UppASD) the cooled state orders at 55 K, against 113 K in mean field. Since that state isn't the collinear order that was calculated, neither of its temperatures is given as a value. Couplings from small turns may not hold so far from the calculated order, so they suggest only that turning some spins would lower it. In one direction its order has next to no stiffness, since its layers or chains are hardly coupled or since couplings cancel, and a lone layer or chain of such spins never quite orders. So the Monte Carlo's figure is only an estimate: the temperature at which the order spreads across the finite sample that was simulated, or across one of its layers. Whether and where the real crystal orders would depend on its anisotropy and on quantum fluctuations, which are left out.", "The response is on a k-mesh of 48 points, with a smearing of 0.05 eV.", "The remaining notes are on the crystal's structure and ground state.", "The crystal's relaxation moved far from the starting structure.", "In its magnetic order, a distortion shifts atoms by up to 0.03 Å, which is averaged out in the structure that is given.", "Calculated moments can open a gap as narrow as this crystal's in one that is really a metal, as r²SCAN's do in TaSe₂, though a real gap may also be wider."]}, "run_times": {"this_property": ["r²SCAN single point (32 atoms, 3×3×3 k-mesh, spin-polarised, light settings): 13 s on 16 vCPUs (AMD EPYC).", "r²SCAN single point with exchange couplings (32 atoms, 48 k-points, spin-polarised): 24 min on 60 vCPUs (Intel Xeon).", "UppASD, classical Heisenberg Monte Carlo temperature scan with the model's ground state (8 spins and 534 couplings per cell, supercells of some thousands of spins): 5.1 min on 2 vCPUs (AMD EPYC).", "Together these used 24 vCPU-hours."]}}